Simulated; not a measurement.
{"formula": "La2PtO2", "space_group": "I4/mmm", "property": "surface energy and band edges", "of": {"face": "(0 0 1)", "termination": "half a plane of Pt, with La at 1.93 Å beneath it as cut"}, "method": {"name": "r²SCAN on a slab, with HSE06 for the band edges that are marked so", "program": "dft", "known_error": "In our tests on ten faces, ionisation energies were on average 0.4 eV off in HSE06 and 0.8 in r²SCAN, and up to 1.1 and 1.7 too low (MgO), and seven faces' affinities 0.3 and 0.4 eV off on average, and up to 0.9 and 1.2; the surface energy is untested."}, "notes": ["The band edges are the crystal's own, and leave out the face's states in the gap.", "The cut leaves half of one plane on each side, and a face that ends in a whole plane can have very different values.", "The cut breaks 25.5 La–Pt (3.40 Å) bonds per nm², besides 6.4 La–La (3.85 Å) contacts, for the two new faces together.", "The slab is bare and stoichiometric. A learned potential (PET-OMat) chose its cut and starting positions, from which r²SCAN relaxed it, with its middle held. A reconstruction may have been missed.", "The remaining notes are on the crystal's structure and ground state.", "In our tests on compounds of Rh, Ir, Pd, Pt or Au with oxygen or a halogen, the gap in r²SCAN was typically 30 to 50% narrower than HSE06's, which may itself be too wide.", "With spin–orbit coupling a gap in r²SCAN is usually too narrow, so it needn't be nearer the real one than the gap without."], "values": {"surface_energy_J_per_m2": 0.85, "ionisation_energy_eV": 4.91, "electron_affinity_eV": 3.54, "ionisation_energy_hse06_eV": 4.91, "electron_affinity_hse06_eV": 3.53, "gap_at_face_eV": 1.23, "filled_surface_states_above_valence_top_eV": 0.15, "tensile_surface_stress_averaged_over_directions_N_per_m": -1.1, "outer_atoms_move_out_from_slab_middle_A": {"Pt": -0.37}}, "structure": {"cell": {"a": 3.958, "c": 12.81}, "sites": [["La", "4e", 0, 0, 0.3496], ["Pt", "2a", 0, 0, 0], ["O", "4d", 0, 0.5, 0.25]], "relaxed_in": "r²SCAN", "starting_structure": "a calculated one from the Alexandria database", "slab": {"atoms": 30, "thickness_A": 19.2, "surface_cell": {"a": 3.96, "b": 7.92, "gamma": 90.0}}}, "ground_state": {"method": "r²SCAN", "program": "dft", "energy_above_hull_meV_per_atom": 94, "magnetic_order": "none"}, "notes_on_the_results": {"notes": ["The values leave out spin–orbit coupling, which takes the crystal's gap from 1.38 to 1.12 eV, and can move both band edges."]}, "run_times": {"this_property": ["The learned potential PET-OMat, first guess at the structure, which DFT may not use (5 atoms): 7 s on 4 vCPUs (AMD EPYC).", "The learned potential PET-OMat, screening and relaxations of candidate slabs, 3 runs (at most 128 atoms): from 33 s (1 face) to 4.6 min (12 faces) on 16 vCPUs (AMD EPYC), summing to 6.4 min.", "r²SCAN relaxation in a fixed cell, 7 runs (cell with vacuum): from 8 s (20 atoms, 15 k-points, 5 steps) to 47 s (40 atoms, 9 k-points, 16 steps) on 16 vCPUs, summing to 2.5 min.", "r²SCAN single point, 6 runs (cell with vacuum): from 8 s (30 atoms, 18 k-points) to 47 s (35 atoms, 18 k-points) on 16 vCPUs, summing to 2.8 min.", "r²SCAN single point, 8 runs: from 13 s (5 atoms, 162 k-points) to 50 s (20 atoms, 15 k-points, cell with vacuum) on 4 vCPUs (Intel Xeon), summing to 4.6 min.", "r²SCAN single point with band energies, 3 runs (cell with vacuum): from 45 s (30 atoms, 18 k-points, bands at 26 k-points) to 2.0 min (30 atoms, 64 k-points, bands at 32 k-points) on 16 vCPUs (Intel Xeon), summing to 3.9 min.", "r²SCAN single point with band energies, 2 runs (5 atoms, bands at 1 k-point): 7 s (64 k-points) and 13 s (147 k-points) on 4 vCPUs (Intel Xeon).", "HSE06 single point with band energies (5 atoms, 147 k-points, bands at 3 k-points): 17 s on 16 vCPUs (Intel Xeon).", "HSE06 single point, 3 runs (cell with vacuum): from 32 s (20 atoms, 15 k-points) to 69 s (20 atoms, 8 k-points) on 16 vCPUs, summing to 2.4 min.", "Together these used 5.2 vCPU-hours.", "These runs were for 4 cuts of its faces together."]}}